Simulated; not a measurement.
{"formula": "Mg2Au4ZnSn", "space_group": "R-3m", "property": "orbital make-up of the electronic states", "method": {"name": "r²SCAN, with Löwdin's projections of the states", "program": "our DFT code", "known_error": "In our tests on 61 crystals, our DFT code and VASP agreed within 0.05 eV on a centre and 1 point on a share nine times in ten, but another choice of orbitals often changes a share by 10 to 60% of itself, and typically moves a centre by 0.1 eV, or by 0.3 for an early metal's d and 0.7 for a metal's p."}, "notes": ["Our DFT code projects the states on free atoms' orbitals, made orthogonal by Löwdin's method, and our own script averages over energy, so counts and shares are approximate.", "A shell's centre is the mean energy of the middle 80% of its filled states, over all its element's atoms, and its marks are the means around their 10% and 90% points. Its count includes its share of the bonds, so a formally empty shell has one too.", "In our tests against measurement (in arXiv:1505.05245 and arXiv:2007.11150), r²SCAN put the d states of Zn and Cd 1.6 to 3.2 eV too high.", "Energies are from the Fermi level, and states are counted down to −12 eV, or −17 for Zn 3d, Sn 5s and Sn 5p. A shell may have gaps between its marks, so its centre is a mean and needn't be a level. Weight in a distant band can pull a mark far out, and the centre too.", "Densities of states are of both spins, and are converged to about 5%, except beside narrow peaks and in dips. Those at the Fermi level are averaged over about 0.1 eV, so beside a steep edge they take in its tail.", "These states are calculated without spin–orbit coupling, which would split Au 5d and Sn 5p."], "caution": "Some of these results are doubtful; see the notes after them.", "values": {"filled_shells": {"Au 5d": {"electrons_per_atom": 9.8, "centre_eV": -5.1, "lower_mark_eV": -6.4, "upper_mark_eV": -3.8}, "Zn 3d": {"electrons_per_atom": 10.0, "centre_eV": -7.82, "lower_mark_eV": -8.0, "upper_mark_eV": -6.9}, "Sn 5s": {"electrons_per_atom": 1.7, "centre_eV": -7.52, "lower_mark_eV": -10.1, "upper_mark_eV": -1.7}, "Sn 5p": {"electrons_per_atom": 3.4, "centre_eV": -3.8, "lower_mark_eV": -7.1, "upper_mark_eV": -0.7}}, "states_at_the_fermi_level_per_eV_per_atom": 0.25, "mean_states_per_eV_per_atom_in_ranges_from_the_fermi_level": {"−1.5 to 0 eV": 0.27, "−0.3 to 0 eV": 0.27, "0 to 0.3 eV": 0.24, "0 to 1.5 eV": 0.27}, "shares_at_the_fermi_level_percent": {"Sn 5p": 22, "Au 5d": 11, "Sn 5s": 3, "the rest": 64}, "states_at_the_fermi_level_per_eV_per_atom_of_its_element": {"Au 5d": 0.052, "Zn 3d": 0.006, "Sn 5s": 0.065, "Sn 5p": 0.42}}, "structure": {"cell": {"a": 4.615, "c": 23.376}, "sites": [["Mg", "6c", 0, 0, 0.2513], ["Au", "6c", 0, 0, 0.1155], ["Au", "6c", 0, 0, 0.3678], ["Zn", "3a", 0, 0, 0], ["Sn", "3b", 0, 0, 0.5]], "relaxed_in": "r²SCAN", "starting_structure": "a calculated one from the Alexandria database"}, "ground_state": {"method": "r²SCAN", "program": "our DFT code", "energy_above_hull_meV_per_atom": 61, "magnetic_order": "none"}, "notes_on_the_results": {"notes": ["Within 1.5 eV of the Fermi level the density of states, per eV and atom and averaged over about 0.1 eV, is highest (0.34) at the upper end of that range. Within 1.5 eV of the Fermi level it is lowest (0.22) at +0.25 eV.", "The rest of the states lies in shells that aren't named, such as most elements' outer s, or in no orbital, as between the atoms. At the Fermi level it is so large that the named shells are a poor description. Most metals' empty p shells aren't projected on, so their neighbours' counts and shares take in part of that weight."]}, "run_times": {"this_property": ["Our DFT code, r²SCAN single point with density of states (8 atoms, 9×9×9 k-mesh, 17×17×17 k-mesh for the density of states): 23 s on 16 vCPUs (AMD EPYC)."]}}